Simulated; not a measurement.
{"formula": "Ag8GaAl2", "space_group": "C2/m", "property": "electric field gradients and quadrupole couplings", "method": {"name": "r²SCAN", "program": "dft", "known_error": "In our tests on 74 crystals, 83 quadrupole couplings of various elements lay typically 10% from the measured ones, and within 25% four times in five, though small ones can be far off."}, "notes": ["The gradients are for atoms at rest. Vzz is the tensor's principal value of largest size. A coupling is the size of eQVzz/h, for the isotope's tabulated quadrupole moment Q (Stone, IAEA, INDC(NDS)-0833, 2021). A site's number counts its element's sites in the structure's order."], "caution": "Some of these results are doubtful; see the notes after them.", "structure": {"cell": {"a": 14.437, "b": 4.135, "c": 6.398, "beta": 105.91}, "sites": [["Ag", "4i", 0.0965, 0, 0.4564], ["Ag", "4i", 0.1796, 0, 0.92], ["Ag", "4i", 0.3556, 0, 0.7978], ["Ag", "4i", 0.4546, 0, 0.2671], ["Ga", "2a", 0, 0, 0], ["Al", "4i", 0.2776, 0, 0.3573]], "relaxed_in": "r²SCAN", "starting_structure": "a calculated one from the Alexandria database"}, "values": {"sites": {"Ag1": {"Vzz_1e21_V_per_m2": 2.31, "asymmetry": 0.7}, "Ag2": {"Vzz_1e21_V_per_m2": -0.93, "asymmetry": 0.97}, "Ag3": {"Vzz_1e21_V_per_m2": 2.7, "asymmetry": 0.89}, "Ag4": {"Vzz_1e21_V_per_m2": 1.38, "asymmetry": 0.06}, "Ga": {"Vzz_1e21_V_per_m2": -1.59, "asymmetry": 0.57, "isotope": "69Ga", "quadrupole_coupling_size_MHz": 6.58, "highest_NQR_line_MHz": 3.46}, "Al": {"Vzz_1e21_V_per_m2": -0.62, "asymmetry": 0.23, "Vzz_axis": "at 26° to its shortest bond (to Ag)", "isotope": "27Al", "quadrupole_coupling_size_MHz": 2.2, "highest_NQR_line_MHz": 0.652}}}, "ground_state": {"method": "r²SCAN", "program": "dft", "energy_above_hull_meV_per_atom": 38, "magnetic_order": "none"}, "notes_on_the_results": {"notes": ["By Löwdin's projections, Al's p orbital along the axis of Vzz holds 0.96 electrons, and the two across it 0.86 each on average. These counts move charge from anions to cations, so they compare only between sites with like neighbours, and to about 0.03 electron. In our tests an imbalance of under 0.2 electron followed the gradient poorly.", "At Ag1, Ag2, Ag3, Ag4 and Ga, a coarser mesh of k-points may change the gradient by up to a quarter, or by 0.04 × 10²¹ V/m² where it is small.", "Where the asymmetry is near 1, Vzz's sign and axis say little."]}, "run_times": {"this_property": ["r²SCAN single point with electric field gradients, 2 runs (11 atoms): 16 s (540 k-points) and 27 s (1,125 k-points) on 16 vCPUs (AMD EPYC).", "r²SCAN single point (11 atoms, 512 k-points): 19 s on 16 vCPUs (AMD EPYC).", "Together these used 17 vCPU-minutes."]}}